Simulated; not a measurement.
{"material": "3 layers of H-MoTe₂, stacked as AbA BcB CaC, in a vertical field", "series": ["3 layers of H-MoTe₂, stacked as AbA BcB CaC: the vertical field changes"], "method": "Plane-wave PAW DFT in VASP, for free-standing layers, in r²SCAN+rVV10, rev-vdW-DF2 and LDA at 380 eV and 12×12 k-points. Each method's structures were relaxed with no field or carriers, and their atoms are held, so only the electrons respond. A uniform field is applied across the layers, with a dipole correction. The stated field is the one in the vacuum, which is D/ε₀, and is positive upward. HSE06 gives single points on the r²SCAN+rVV10 structures, at 350 eV and 9×9 k-points. Levels are generalised Kohn–Sham ones, on the mesh and the lines of symmetry, or for HSE06 on its mesh and at the main method's edges and valleys. There is no spin or spin–orbit coupling. Each layer's type of structure is assumed, and it may never have been made in that form. The FFT grids are set by hand, so that compared runs share them, and VASP warns wherever one is under its accurate size.", "definitions": "A stacking's letters are its planes' sites from the bottom, with capitals for the anions and a space between layers. The potential's step is the electrostatic potential in the vacuum above less that below, and so is positive where the dipole points up. Here the applied field's own drop is taken out, so the step has the layers' own dipole and the induced one. The screened thickness is the step's slope against the field, which for a uniform slab is its thickness times 1 − 1/ε. A gap is null where it wasn't calculated, or where the vacuum's own levels come near the conduction edge. Each list runs over the stated points.", "known_errors": ["The response to a field wasn't checked against measurements. With no field, r²SCAN+rVV10's steps are 10% off measured ones in bilayers and 20% in thicker stacks, for BN and dichalcogenides. It puts MoS₂'s above those of WS₂, MoSe₂ and WSe₂, where the one study of all four puts it lowest.", "With the atoms held, the lattice's own response is missing.", "Band edges and gaps weren't checked against measurements. These methods' gaps, HSE06's included, are usually under a free layer's quasiparticle gap."], "fields_V_per_nm": [-2, -1, -0.4, 0, 0.4, 1, 2], "stack": {"potential's_step_mV": {"r²SCAN+rVV10": [-3882.6, -1993.1, -860.3, -105.0, 650.4, 1783.0, 3669.4], "rev-vdW-DF2": [-3955.7, -2036.0, -884.8, -117.1, 650.6, 1801.7, 3720.6], "LDA": [-3937.6, -2038.1, -898.8, -139.2, 620.5, 1759.2, 3658.8], "HSE06": [-3851.2, null, null, -103.7, null, null, 3643.0]}, "screened_thickness_A": {"r²SCAN+rVV10": 18.88, "rev-vdW-DF2": 19.19, "LDA": 18.99, "HSE06": 18.74}, "gap_eV": {"r²SCAN+rVV10": [0.95, 1.087, 1.089, 1.074, 1.013, 0.911, 0.739], "rev-vdW-DF2": [0.88, 0.902, 0.898, 0.888, 0.872, 0.819, 0.714], "LDA": [0.848, 0.858, 0.85, 0.839, 0.825, 0.798, 0.728], "HSE06": [1.256, null, null, 1.402, null, null, 1.052]}}, "r²SCAN+rVV10_structure_of_the_stack": {"cell_A": [[3.0624, -1.7681, 0.0], [3.0624, 1.7681, 0.0], [0.0, 0.0, 32.0]], "fractional_positions": {"Te": "0.0000 0.0000 0.2200; 0.0000 0.0000 0.3324; 0.3333 0.3333 0.4438; 0.3333 0.3333 0.5562; 0.6667 0.6667 0.6677; 0.6667 0.6667 0.7801", "Mo": "0.3333 0.3333 0.2761; 0.6667 0.6667 0.5000; 0.0000 0.0000 0.7239"}}, "run_times": ["r²SCAN+rVV10 relaxation in VASP, 2 runs (3 atoms): 48 to 109 s each on 8 vCPUs (AMD EPYC, Intel Xeon).", "r²SCAN+rVV10 relaxation in VASP (9 atoms): 515 s on 16 vCPUs (AMD EPYC).", "r²SCAN+rVV10 single point and bands in a field in VASP, 6 runs (9 atoms): 224 to 1,905 s each on 16 vCPUs (AMD EPYC, Intel Xeon).", "r²SCAN+rVV10 single point and bands in VASP (9 atoms): 241 s on 16 vCPUs (AMD EPYC).", "rev-vdW-DF2 relaxation in VASP, 2 runs (3 to 9 atoms): 74 to 290 s each on 8 vCPUs (AMD EPYC).", "rev-vdW-DF2 single point and bands in a field in VASP, 6 runs (9 atoms): 122 to 479 s each on 16 vCPUs (AMD EPYC).", "rev-vdW-DF2 single point and bands in VASP (9 atoms): 106 s on 16 vCPUs (AMD EPYC).", "LDA relaxation in VASP, 2 runs (3 to 9 atoms): 40 to 341 s each on 8 vCPUs (AMD EPYC).", "LDA single point and bands in a field in VASP, 6 runs (9 atoms): 96 to 458 s each on 16 vCPUs (AMD EPYC).", "LDA single point and bands in VASP (9 atoms): 96 s on 16 vCPUs (AMD EPYC).", "HSE06-D3(BJ) single point in VASP, 3 runs (9 atoms): 1,843 to 2,206 s each on 32 vCPUs (AMD EPYC)."]}